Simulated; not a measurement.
{"formula": "FeAu2", "space_group": "I4/mmm", "property": "relaxed structure and formation energy", "method": {"name": "r²SCAN", "program": "our DFT code", "known_error": "On magnetic metals in our tests, it missed measured formation enthalpies by 0.08 eV per atom and volumes by 2% on average. Its competing phases and elements may have used any of our builds. Put on one zero, their energies agreed within 0.13 meV per atom in nine of ten, but about one magnetic run in fifty ended in another state."}, "notes": ["A learned potential took the relaxation's first steps, and DFT finished it. No distortion of lower symmetry was looked for, except any that an order of spins or orbitals brings, so the crystal may be unstable against one.", "The values with spin–orbit coupling rest on a further run, with no atom moved and the spins started along c. All the others leave it out. In our tests on six compounds, our DFT code and VASP differed by 0.01 eV per atom on average in the coupling's effect on the formation energy.", "The hull is built from a list of measured and predicted phases of these elements, in the same method. Most of those were relaxed by a learned potential and then loosely by DFT, which in a few left the potential's cell as it was.", "In our tests the cohesive energies of 22 transition metals missed by 0.4 eV per atom on average, and a compound carries its elements' errors in proportion.", "The states at the Fermi level are averaged over about 0.1 eV.", "The formation energy is relative to ferromagnetic bcc Fe and fcc Au.", "r²SCAN puts the magnetic metals Cr, Fe and Co too low in energy beside many of their compounds, so one that has been made can seem unstable, most of all where that element is among its competing phases. In our tests, the formation energies of CoSb, Co₂P, Zr₂Co, HfCo₂, FeGe, FeSi and Cr₃Si lay about 0.1 to 0.2 eV per atom above measured ones, but those of Pt's alloys with Cr or Fe (CrPt₃, FePt, FePt₃ and Fe₃Pt) lay about as far below.", "r²SCAN can give a metal moments that are too large, or that the real one lacks, and can choose the wrong order."], "values": {"formation_energy_eV_per_atom": 0.051, "energy_above_hull_meV_per_atom": 51, "cohesive_energy_eV_per_atom": 3.79, "band_gap_eV": 0.0, "states_at_fermi_level_per_eV_per_atom": 0.57, "unenhanced_sommerfeld_coefficient_mJ_per_K2_per_mol_of_atoms": 1.35, "density_g_per_cm3": 15.59, "volume_Å3_per_atom": 15.97, "magnetic_order": "antiferromagnetic", "kind_of_order_is_decided_in_this_method": true, "net_moment_μB_per_formula_unit": 0.0, "formation_energy_with_spin_orbit_eV_per_atom": 0.035, "band_gap_with_spin_orbit_eV": 0.0, "states_at_fermi_level_with_spin_orbit_per_eV_per_atom": 0.58, "dimensions_of_bonding": 3, "is_polar": false, "nearest_neighbours_Å": {"Fe–Au": 2.73}, "neighbours": {"Fe": "8 Au at 2.73 Å and 4 Fe at 2.84 Å [cuboctahedron]", "Au": "4 Fe at 2.73 Å and 8 Au (4 at 2.84 and 4 at 3.01 Å) [cuboctahedron]"}, "lowest_mixture_of_other_formulas": [{"formula": "Au", "share_of_atoms": 0.667}, {"formula": "Fe", "share_of_atoms": 0.333}], "energy_above_that_mixture_meV_per_atom": 51}, "structure": {"cell": {"a": 2.839, "c": 11.892}, "sites": [["Fe", "2a", 0, 0, 0], ["Au", "4e", 0, 0, 0.3443]], "relaxed_in": "r²SCAN", "before_relaxation": {"source": "a calculated one from the Alexandria database", "space_group": "I4/mmm", "cell": {"a": 2.846, "c": 12.047}, "sites": [["Fe", "2a", 0, 0, 0], ["Au", "4e", 0, 0, 0.3446]]}}, "notes_on_the_results": {"notes": ["Another structure of this formula, one built by analogy with a form of MnAu₂, in space group I4/mmm too but with its atoms arranged differently, lies 22 meV per atom above the crystal."]}, "run_times": {"relaxation_and_ground_state": ["The learned potential PET-OMat, first guess at the structure, which DFT may not use (3 atoms): 10 s on 4 vCPUs (Intel Xeon).", "Our DFT code, r²SCAN single point, 8 runs: from 3 s (3 atoms, 243 k-points, spin-polarised) to 26 s (12 atoms, 200 k-points, spin-polarised, light settings) on 4 vCPUs, summing to 77 s.", "Our DFT code, r²SCAN single point, 4 runs (spin-polarised): from 9 s (6 atoms, 972 k-points) to 17 s (12 atoms, 288 k-points, light settings) on 16 vCPUs (AMD EPYC), summing to 49 s.", "Our DFT code, r²SCAN relaxation (3 atoms, 800 k-points, spin-polarised, 6 steps): 7 s on 4 vCPUs (AMD EPYC).", "Our DFT code, r²SCAN relaxation, 5 runs (spin-polarised): from 13 s (6 atoms, 450 k-points, 5 steps) to 24 s (6 atoms, 972 k-points, 5 steps) on 16 vCPUs (AMD EPYC), summing to 95 s.", "Our DFT code, r²SCAN single point, 2 runs (6 atoms, 400 k-points, spin-polarised, light settings): 15 to 16 s each on 4 vCPUs (AMD EPYC).", "Our DFT code, r²SCAN single point with band energies (6 atoms, 2,304 k-points, bands at 207 k-points, spin-polarised): 13 s on 16 vCPUs (AMD EPYC).", "Our DFT code, r²SCAN single point with density of states (6 atoms, 200 k-points, 1,600-point k-mesh for the density of states, spin-polarised): 14 s on 4 vCPUs (AMD EPYC).", "Our DFT code, r²SCAN+SOC single point with density of states (6 atoms, 200 k-points, 1,600-point k-mesh for the density of states): 22 s on 16 vCPUs (AMD EPYC).", "Together these used 57 vCPU-minutes."]}}